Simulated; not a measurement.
{"formula": "AuPClF3", "space_group": "Pnma", "property": "band gap", "method": {"name": "HSE06, without phonons or spin–orbit coupling, but for the values that name the coupling", "program": "dft", "known_error": "In our tests on crystals of molecules or rare-gas atoms, HSE06's gap was 2 to 4.6 eV narrower than our G₀W₀'s and 3.8 narrower than one measured band gap, though 0.3 above one edge of absorption."}, "notes": ["HSE06's band edges were sought on its k-mesh, at points where the ground state's bands lie at or near their edges, and where its own levels pointed to a narrower gap. So a place that symmetry doesn't fix is usually taken from those bands, and is only rough.", "The change that spin–orbit coupling makes to the gap is from HSE06 made self-consistent with it.", "Coordinates of k are in the reciprocal axes of the conventional cell."], "values": {"band_gap_eV": 4.2, "gap_type": "indirect", "valence_top_at": "zone-boundary point k = (0, 0, 0.5)", "conduction_bottom_at": "near k = (0, 0.43, 0)", "least_direct_gap_eV": 4.56, "least_direct_gap_at": "near k = (0, 0.4, 0)", "band_gap_with_spin_orbit_eV": 4.07, "least_direct_gap_with_spin_orbit_eV": 4.3}, "structure": {"cell": {"a": 17.828, "b": 5.348, "c": 4.513}, "sites": [["Au", "4c", 0.0314, 0.25, 0.1442], ["P", "4c", 0.1475, 0.25, -0.0056], ["Cl", "4c", 0.4172, 0.25, 0.1179], ["F", "4c", 0.1703, 0.25, 0.6653], ["F", "8d", 0.1959, 0.0299, 0.105]], "relaxed_in": "r²SCAN+rVV10", "starting_structure": "a measured one from the Crystallography Open Database"}, "ground_state": {"method": "r²SCAN+rVV10", "program": "dft", "energy_above_hull_meV_per_atom": 0, "band_gap_eV": 3.47, "band_gap_with_spin_orbit_eV": 3.35, "magnetic_order": "none"}, "notes_on_the_results": {"notes": ["The remaining notes are on the crystal's structure and ground state.", "Its volume ends 7% smaller than in the measured structure from which it began. The calculation leaves out thermal and zero-point expansion."]}, "run_times": {"this_property": ["HSE06 single point with band energies, 2 runs (24 atoms, 12 k-points): 20 s (bands at 8 k-points) and 50 s (bands at 2 k-points) on 16 vCPUs.", "HSE06+SOC single point with band energies (24 atoms, 12 k-points, bands at 2 k-points): 1.7 min on 32 vCPUs (Intel Xeon).", "Together these used 74 vCPU-minutes."]}}